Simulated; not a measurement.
{"material": "amorphous In₆₀Zn₃₃Al₇ oxide", "family": "amorphous oxide semiconductors", "design": {"base": "In", "second": "Al", "second_percent": 7, "third": "Zn", "third_percent": 33, "fourth": null, "fourth_percent": 0}, "nominal_atomic_percent": {"Al": 3.0, "In": 25.7, "O": 57.17, "Zn": 14.13}, "method": "The learned potential PET-MAD-S 1.6 cooled 6 melts of about 99 atoms (starting temperature 3100 to 3500 K) at 67 to 230 K/ps, with its pressure corrected to DFT's, to 45% of their starting temperature, and then to 300 K in a few ps. r²SCAN+rVV10 then relaxed each glass's atoms and volume at 0 K. Springs kept the hot anions from pairing. So fast a quench leaves more disorder than a real glass has, and the composition may really crystallise or unmix. VASP then calculated the cells in r²SCAN+rVV10 at one k-point, without spin. A cell counts as relaxed if no force is over 0.15 eV/Å. A learned potential proposes how the ions follow a strain or a field, and directions in which it slides are pinned. That can leave one cell's modulus a fifth too high. The moduli are Voigt's averages, an upper bound. Neighbours are counted within 1.32 times the cation's usual distance to its three nearest anions, and their means are over the cations. The mean bond length averages each kind of bond's median. The formation energy is from the elements' crystals and molecules, whose runs had their own cutoff and k-meshes, with no correction. The electrons' responses are plain r²SCAN's. ε∞ is from our DFT code, by perturbation theory on a 3×3×3 mesh, with the cells as VASP had relaxed them. The ions' part of κ is VASP's, with Born charges from a finite field at one k-point. The spectrum is VASP's, of independent electrons on a 3×3×3 mesh, with the empty bands raised by HSE06's shift. Tauc's line is fitted where α is 30,000 to 200,000 per cm, and no gap is given where it ends well below the cells' lowest transitions. The index is at 633 nm, from our DFT code's ε∞, with that spectrum's dispersion.", "check_against_measurements": {"summary": "Against measurements on dense films and bulk glasses of oxides and oxynitrides, this method's mean error, and its root-mean-square error in a change, were: density 1% low and 5% (45 cases); Young's modulus 18% low and 21% (29 cases); index 1% high and 3% (34 cases); dielectric constant κ 3% low and 37% (76 cases); Tauc gap 13% low and 23% (31 cases, and 1 with no value). Over amorphous materials of all sorts, they were 1% high and 2% for 50 bond lengths, and 1% high and 13% for 53 coordination numbers. No formation energy or thermal conductivity was compared. Those cases had ε∞ from VASP's finite field at one k-point, so the index and κ with our DFT code's ε∞ haven't been compared with measurements.", "properties": {"density": {"bar": "met", "least_change_taken_as_resolved": "12%"}, "Young's modulus": {"bar": "missed, with an error in a change of 21% (23% among films), against a bar of 11% and 64% for predicting no change", "least_change_taken_as_resolved": "26%"}, "refractive index": {"bar": "missed, with an error in a change of 4.1% among films, against a bar of 3.5% and 19% for predicting no change", "least_change_taken_as_resolved": "7%"}, "dielectric constant κ": {"bar": "missed, with an error in a change of 37% (45% among films), against a bar of 15% and 90% for predicting no change", "least_change_taken_as_resolved": "57%"}, "mean bond length": {"bar": "missed, with an error in a change of 2.7% among films, against a bar of 2% and 22% for predicting no change", "least_change_taken_as_resolved": "4%"}, "mean coordination number": {"bar": "missed, with an error in a change of 13% (15% among films), against a bar of 10% and 69% for predicting no change", "least_change_taken_as_resolved": "17%"}}}, "density_g_per_cm3": {"mean": 6.241, "standard_error": 0.03, "cells": 6}, "youngs_modulus_gpa": {"mean": 100.682, "standard_error": 3.317, "cells": 6}, "refractive_index": {"mean": 2.148, "standard_error": 0.011, "cells": 4}, "static_dielectric_constant": {"mean": 14.208, "standard_error": 0.093, "cells": 4}, "mean_coordination": {"mean": 5.028, "standard_error": 0.023, "cells": 6}, "mean_bond_length_angstrom": {"mean": 2.085, "standard_error": 0.003, "cells": 6}, "formation_energy_ev_per_atom": {"mean": -1.803, "standard_error": 0.004, "cells": 6}, "reuss_lower_bound_on_youngs_modulus_gpa": 83.742, "neighbours": {"Al": {"O": {"number": 4.556, "median_distance_angstrom": 1.797}}, "In": {"O": {"number": 5.48, "median_distance_angstrom": 2.152}}, "O": {"Al": {"number": 0.242, "median_distance_angstrom": 1.797}, "In": {"number": 2.457, "median_distance_angstrom": 2.152}, "Zn": {"number": 1.068, "median_distance_angstrom": 1.998}}, "Zn": {"O": {"number": 4.31, "median_distance_angstrom": 1.998}}}, "notes_on_the_results": {"remarks": ["2 of the 6 melts showed Bragg peaks at first, and ended amorphous only when cooled again, faster.", "HSE06's highest filled and lowest empty levels at Γ, which may be a defect's, lie 2.18, 2.16, 2.12, 2.02 eV apart in the cells. It puts the six levels on each side of the gap 1.15 eV further apart, on average, than r²SCAN does.", "No Tauc gap is given, since the fitted line ends below the cells' lowest transitions.", "The cells' own indices are 2.119, 2.147, 2.160, 2.167, and those cells' mean density is 6.248 g/cm³."]}, "run_times": ["r²SCAN response to a field in our DFT code, 4 runs (98 to 103 atoms): 26 to 28 s each on one H100."]}